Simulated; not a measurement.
{"formula": "CaAgO2", "space_group": "Cmme", "property": "band gap", "method": {"name": "HSE06, without phonons or spin–orbit coupling", "program": "dft", "known_error": "In our tests HSE06 closed several narrow gaps, of up to 0.3 eV, and an optical one of 0.75 eV. A zero can also be false where the real crystal has a lower symmetry."}, "notes": ["The calculation keeps the crystal's symmetry, so it could miss a gap that needs orbitals or charges to order, or atoms to pair."], "caution": "The crystal's structure or ground state is in some doubt; see the notes after the results.", "structure": {"cell": {"a": 6.842, "b": 9.106, "c": 3.406}, "sites": [["Ag", "4e", 0.25, 0.25, 0], ["Ca", "4d", 0, 0, 0.5], ["O", "4a", 0.25, 0, 0], ["O", "4g", 0, 0.25, 0.3654]], "relaxed_in": "r²SCAN", "starting_structure": "a calculated one from the Materials Project"}, "values": {"band_gap_eV": 0.0}, "ground_state": {"method": "r²SCAN", "program": "dft", "energy_above_hull_meV_per_atom": 6, "band_gap_eV": 0.0, "magnetic_order": "none"}, "notes_on_the_results": {"notes": ["The valence and conduction bands overlap, by at least 0.66 eV.", "The remaining notes are on the crystal's structure and ground state.", "The crystal lies 6 meV per atom above another structure of this formula, one built by analogy with a form of SrAgO₂, in space group C2/m.", "By the formula's charges, there are holes on its Ag or its anions, which r²SCAN may spread too far. So the real crystal may have moments or a gap, as most other salts with such holes do in our calculations."]}, "run_times": {"this_property": ["HSE06 single point with band energies (8 atoms, 128 k-points, bands at 7 k-points): 16 s on 16 vCPUs (AMD EPYC).", "HSE06 single point (8 atoms, 128 k-points): 13 s on 16 vCPUs (AMD EPYC).", "Together these used 7.7 vCPU-minutes."]}}